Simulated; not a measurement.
{"formula": "Lu2CCl2", "space_group": "R-3m", "property": "phonon spectrum", "method": {"name": "harmonic phonons by finite displacements in r²SCAN+rVV10", "program": "The DFT code for the forces and phonopy 4.13 for the interpolation, with our own scripts for the force constants and sums", "known_error": "In our tests of r²SCAN on insulators without moments, the highest optical frequency at Γ, without any longitudinal shift, was typically 1.3% from the measured one (91 crystals) and the entropy at 298 K 1.2% (62), with nine in ten within about 6 and 4%, but one soft polar mode was 30% too low."}, "notes": ["The force constants are from frozen waves at 4 distinct wavevectors, on a superlattice that is at least 7 Å across.", "The LO–TO splitting is from Born charges and ε∞ found by perturbation theory with r²SCAN.", "The optical frequencies at Γ are without the shift of the longitudinal modes.", "The sums over the modes are given whether or not the crystal survives to each temperature, and leave out anharmonicity and thermal expansion.", "An instability between the calculated wavevectors could be missed, as could a weak one to a uniform strain.", "The Debye temperature is that of a Debye spectrum with the same mean frequency, and can lie far from the usual one, which rests on the sound waves.", "The dispersion's lines are in the reciprocal axes of the conventional cell, and run from Γ up to the wave that doubles the primitive cell. A point with * is interpolated, which is least sure for the lowest branches, and can make a real mode imaginary. At ζ = 0 the longitudinal modes have their shift for that direction. On a superlattice under 10 Å across, a low mode with * can be off by half or more, as one was in our test of HfVGe.", "Wavevectors q are in the reciprocal axes of the conventional cell.", "The remaining notes are on the crystal's structure and ground state.", "The gap in r²SCAN+rVV10 is typically 20 to 30% too narrow, by our tests."], "caution": "Some of these results are doubtful; see the notes after them.", "values": {"has_imaginary_modes": false, "highest_frequency_cm-1": 595, "optical_frequencies_at_gamma_cm-1": [92, 92, 142, 142, 156, 159, 159, 243, 280, 357, 357, 562], "highest_longitudinal_frequency_at_gamma_cm-1": 590, "frequencies_at_zone_boundary_cm-1": {"q = (0, 0, 3/2)": [15, 15, 30, 91, 91, 146, 146, 150, 155, 155, 272, 273, 357, 357, 590], "q = (0, 1/2, 1)": [94, 104, 108, 114, 141, 172, 172, 174, 215, 224, 234, 234, 389, 446, 566], "q = (1/2, 0, 1/2)": [95, 105, 107, 113, 142, 170, 174, 176, 215, 219, 229, 242, 389, 446, 566]}, "dispersion_cm-1": {"(ζ, 0, 0)": {"ζ = 0": [0, 0, 0, 92, 92, 142, 156, 159, 159, 182, 243, 280, 357, 539, 562], "ζ = 3/8*": [90, 91, 106, 117, 142, 165, 169, 173, 209, 218, 233, 240, 384, 461, 579], "ζ = 3/4*": [67, 75, 100, 105, 136, 148, 163, 164, 199, 202, 236, 250, 371, 499, 593], "ζ = 9/8*": [39, 46, 64, 94, 108, 149, 150, 159, 174, 184, 247, 264, 361, 540, 551], "ζ = 3/2": [94, 104, 108, 114, 141, 172, 172, 174, 215, 224, 234, 234, 389, 446, 566]}, "(ζ, ζ, 0)": {"ζ = 0": [0, 0, 0, 92, 92, 142, 156, 159, 159, 182, 243, 280, 357, 539, 562], "ζ = 1/6*": [70, 87, 97, 123, 134, 147, 167, 173, 198, 210, 234, 245, 381, 487, 587], "ζ = 1/4*": [89, 102, 109, 131, 140, 157, 183, 189, 206, 214, 232, 235, 417, 453, 539], "ζ = 1/3*": [98, 98, 118, 137, 138, 158, 195, 201, 205, 208, 231, 232, 438, 477, 477], "ζ = 1/2": [94, 104, 108, 114, 141, 172, 172, 174, 215, 224, 234, 234, 389, 446, 566]}, "(0, 0, ζ)": {"ζ = 0": [0, 0, 0, 92, 92, 142, 142, 156, 159, 159, 263, 280, 357, 357, 590], "ζ = 3/8*": [6, 6, 11, 92, 92, 143, 143, 155, 159, 159, 264, 279, 357, 357, 590], "ζ = 3/4*": [10, 10, 21, 92, 92, 144, 144, 153, 157, 157, 266, 278, 357, 357, 590], "ζ = 9/8*": [13, 13, 28, 91, 91, 145, 145, 151, 156, 156, 269, 275, 357, 357, 590], "ζ = 3/2": [15, 15, 30, 91, 91, 146, 146, 150, 155, 155, 272, 273, 357, 357, 590]}}, "density_of_states": {"bin_width_cm-1": 40, "percent_of_modes": [1, 4, 20, 15, 17, 19, 5, 0, 0, 4, 2, 4, 2, 2, 4]}, "mean_frequency_cm-1": 223, "mean_frequency_by_element_cm-1": {"Lu": 125, "C": 471, "Cl": 196}, "debye_temperature_of_the_mean_frequency_K": 427, "widest_gap_cm-1": 77, "branch_groups": [{"branches": 12, "range_cm-1": [0, 280], "kinetic_energy_percent": {"Cl": 50, "Lu": 50}}, {"branches": 3, "range_cm-1": [357, 595], "kinetic_energy_percent": {"C": 98}}], "zero_point_energy_meV_per_atom": 41.4, "vibrational_free_energy_meV_per_atom": {"50 K": 41, "100 K": 38, "200 K": 22, "298 K": -3, "600 K": -123, "1000 K": -339}, "vibrational_entropy_J_per_K_mol_atoms": {"50 K": 2.5, "100 K": 9.1, "200 K": 20.7, "298 K": 29.2, "600 K": 45.5, "1000 K": 58.0}, "isochoric_heat_capacity_J_per_K_mol_atoms": {"50 K": 5.7, "100 K": 13.4, "200 K": 19.8, "298 K": 22.2, "600 K": 24.2, "1000 K": 24.7}, "isochoric_specific_heat_at_298_K_J_per_g_K": 0.256, "mean_on_site_force_constant_N_per_m": {"Lu": 189, "C": 162, "Cl": 84}, "rms_displacement_along_one_axis_at_298_K_Å": {"Lu": 0.07, "C": 0.076, "Cl": 0.089}, "rms_displacement_along_one_axis_at_0_K_Å": {"Lu": 0.03, "C": 0.057, "Cl": 0.051}, "rms_displacement_by_axis_at_298_K_Å": {"Lu": {"c": 0.075, "perpendicular to c": 0.067}, "C": {"c": 0.081, "perpendicular to c": 0.074}, "Cl": {"c": 0.085, "perpendicular to c": 0.091}}}, "structure": {"cell": {"a": 3.577, "c": 27.098}, "sites": [["Lu", "6c", 0, 0, 0.3809], ["C", "3a", 0, 0, 0], ["Cl", "6c", 0, 0, 0.2223]], "relaxed_in": "r²SCAN+rVV10", "starting_structure": "a calculated one from the Materials Project"}, "ground_state": {"method": "r²SCAN+rVV10", "program": "dft", "energy_above_hull_meV_per_atom": 0, "magnetic_order": "none"}, "notes_on_the_results": {"notes": ["The zone's boundary is listed only where a wave doubles the cell. The softest mode there has 83% of its kinetic energy on Lu and 15% on Cl, and moves the atoms mostly perpendicular to c.", "The displacements are rough, since they rest on long waves that slide layers, chains or molecules past one another."]}, "run_times": {"this_property": ["r²SCAN+rVV10 single point, 7 runs (5 atoms, 392 k-points): 10 to 40 s each on 4 vCPUs (AMD EPYC), summing to 3.6 min.", "r²SCAN+rVV10 single point, 15 runs (10 atoms, 196 k-points): 13 to 19 s each on 16 vCPUs (AMD EPYC), summing to 3.8 min.", "r²SCAN DFPT permittivity and Born charges with their ground state (5 atoms, 338 k-points, further k-points of its own for the field's response): 34 s on 16 vCPUs (AMD EPYC).", "phonopy, phonon spectrum and thermal properties from given force constants (5 atoms): 2 s on 4 vCPUs (AMD EPYC).", "phonopy, phonon density of states from given force constants (5 atoms): 2 s on 4 vCPUs (AMD EPYC).", "phonopy, phonon dispersion from given force constants (5 atoms): 2 s on 4 vCPUs (AMD EPYC).", "Together these used 85 vCPU-minutes."]}}